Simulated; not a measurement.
{"formula": "Ca2Ru2Rh3B4", "space_group": "Fmmm", "property": "Bader charges", "method": {"name": "r²SCAN, with Bader's analysis of the density", "program": "our DFT code", "known_error": "In our tests on over 100 crystals, our DFT code's and VASP's mean charges of an element differed by 0.01 e in the median, and by about 0.3 e at most, in perchlorates, where our DFT code's match a calculation with all the electrons."}, "notes": ["Sites are numbered by element in the order of the structure's list, and are given only where an element's atoms differ by 0.05 e or more.", "A Bader charge is not an oxidation state: in a salt it's usually smaller, and in an alloy it also counts how the atoms share the space.", "Our own script averages the atoms' charges, and gives any maximum of the density on a bond between two like atoms of a non-metal or metalloid to those atoms.", "Electrons between the atoms, as in an electride, count as an atom's unless the density has a maximum there."], "values": {"mean_charges_e": {"Ca": 1.41, "Ru": -0.43, "Rh": -0.42, "B": -0.17}, "charges_of_unlike_sites_e": {"Rh1": -0.54, "Rh2": -0.37}, "mean_basin_volumes_Å3": {"Ca": 12.9, "Ru": 17.6, "Rh": 17.7, "B": 9.3}}, "structure": {"cell": {"a": 5.534, "b": 9.697, "c": 11.257}, "sites": [["Ca", "8i", 0, 0, 0.3572], ["Ru", "8f", 0.25, 0.25, 0.25], ["Rh", "4a", 0, 0, 0], ["Rh", "8e", 0.25, 0.25, 0], ["B", "16m", 0, 0.1667, 0.1324]], "relaxed_in": "r²SCAN", "starting_structure": "a calculated one, made by putting other elements into a structure from the Materials Project or the Crystallography Open Database and relaxing it with the learned potential PET-OMat"}, "ground_state": {"method": "r²SCAN", "program": "our DFT code", "energy_above_hull_meV_per_atom": 9, "magnetic_order": "none"}, "run_times": {"this_property": ["Our DFT code, r²SCAN single point with Bader charges (11 atoms, 675 k-points): 16 s on 16 vCPUs (AMD EPYC)."]}}